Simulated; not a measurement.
{"formula": "Ni25Si9", "space_group": "P-3", "property": "orbital make-up of the electronic states", "method": {"name": "r²SCAN, with Löwdin's projections of the states", "program": "our DFT code", "known_error": "In our tests on 61 crystals, our DFT code and VASP agreed within 0.05 eV on a centre and 1 point on a share nine times in ten, but another choice of orbitals often changes a share by 10 to 60% of itself, and typically moves a centre by 0.1 eV, or by 0.3 for an early metal's d and 0.7 for a metal's p."}, "notes": ["Our DFT code projects the states on free atoms' orbitals, made orthogonal by Löwdin's method, and our own script averages over energy, so counts and shares are approximate.", "A shell's centre is the mean energy of the middle 80% of its filled states, over all its element's atoms, and its marks are the means around their 10% and 90% points. Its count includes its share of the bonds, so a formally empty shell has one too.", "Energies are from the Fermi level, and states are counted down to −12 eV, or −17 for Si 3p. A shell may have gaps between its marks, so its centre is a mean and needn't be a level. Weight in a distant band can pull a mark far out, and the centre too.", "Densities of states are of both spins, and are converged to about 5%, except beside narrow peaks and in dips. Those at the Fermi level are averaged over about 0.1 eV, so beside a steep edge they take in its tail.", "The rest of the states lies in shells that aren't named, such as most elements' outer s, or in no orbital, as between the atoms. Most metals' empty p shells aren't projected on, so their neighbours' counts and shares take in part of that weight."], "values": {"filled_shells": {"Ni 3d": {"electrons_per_atom": 8.9, "centre_eV": -2.12, "lower_mark_eV": -4.2, "upper_mark_eV": -0.6}, "Si 3p": {"electrons_per_atom": 3.2, "centre_eV": -4.87, "lower_mark_eV": -7.0, "upper_mark_eV": -1.9}}, "states_at_the_fermi_level_per_eV_per_atom": 0.56, "mean_states_per_eV_per_atom_in_ranges_from_the_fermi_level": {"−1.5 to 0 eV": 1.64, "−0.3 to 0 eV": 0.76, "0 to 0.3 eV": 0.51, "0 to 1.5 eV": 0.37}, "shares_at_the_fermi_level_percent": {"Ni 3d": 78, "Si 3p": 13, "the rest": 9}, "states_at_the_fermi_level_per_eV_per_atom_of_its_element": {"Ni 3d": 0.59, "Si 3p": 0.28}}, "structure": {"cell": {"a": 6.621, "c": 9.528}, "sites": [["Ni", "1a", 0, 0, 0], ["Ni", "2c", 0, 0, 0.2553], ["Ni", "2d", "1/3", "2/3", 0.1102], ["Ni", "2d", "1/3", "2/3", 0.7365], ["Ni", "6g", 0.0449, 0.3429, 0.5747], ["Ni", "6g", 0.0657, 0.6863, 0.9328], ["Ni", "6g", 0.0718, 0.4, 0.3119], ["Si", "1b", 0, 0, 0.5], ["Si", "2d", "1/3", "2/3", 0.4752], ["Si", "6g", 0.0078, 0.6711, 0.1775]], "relaxed_in": "r²SCAN", "starting_structure": "a calculated one from the Materials Project"}, "ground_state": {"method": "r²SCAN", "program": "our DFT code", "energy_above_hull_meV_per_atom": 12, "magnetic_order": "none"}, "notes_on_the_results": {"notes": ["Within 1.5 eV of the Fermi level the density of states, per eV and atom and averaged over about 0.1 eV, is highest (2.28) at −1.40 eV. Within 1.5 eV of the Fermi level it is lowest (0.24) at +1.40 eV."]}, "run_times": {"this_property": ["Our DFT code, r²SCAN single point with density of states (34 atoms, 144 k-points, 1,008-point k-mesh for the density of states): 2.5 min on 16 vCPUs (AMD EPYC)."]}}